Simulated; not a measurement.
{"formula": "LiY2IrO6", "space_group": "P2_1/c", "property": "magnetic ordering temperature, exchange couplings and magnons", "method": {"name": "r²SCAN fit to collinear orders' energies, with a classical Monte Carlo", "program": "The DFT code and UppASD 6.0.2", "known_error": "On insulators in our tests, it came within a quarter of the measured ordering temperature for 8 of 17, and was mostly too high."}, "notes": ["These values belong to the calculated collinear order, which may well not be the real one, and another order would have others.", "The couplings are from the energies of collinear orders, with the relaxed crystal held. 18 runs were made, in cells of up to 40 atoms. The k-meshes have 45 to 90 points.", "The model leaves out anisotropy, which can hold a collinear order against a small gain.", "The Curie–Weiss temperature is much rougher than an ordering temperature, and can have the wrong sign where couplings compete.", "A coupling's neighbours are the number of such pairs that an atom of its first site has, on average.", "With the same couplings, quantum spins S would have mean-field and Curie–Weiss temperatures (S + 1)/S times as large as these classical ones.", "The values leave out spin–orbit coupling.", "The remaining notes are on the crystal's structure and ground state.", "The magnetic orders were compared without spin–orbit coupling, which is strong on Ir, and can change which is lowest.", "r²SCAN can choose the wrong magnetic order, or give one to a crystal that really has none."], "caution": "Some of these results are doubtful; see the notes after them.", "structure": {"cell": {"a": 5.26, "b": 5.653, "c": 9.079, "beta": 123.18}, "sites": [["Li", "2a", 0, 0, 0], ["Y", "4e", 0.2228, 0.0801, 0.7438], ["Ir", "2d", 0.5, 0, 0.5], ["O", "4e", 0.1334, 0.1847, 0.4428], ["O", "4e", 0.2718, 0.7097, 0.439], ["O", "4e", 0.369, 0.0428, 0.2507]], "relaxed_in": "r²SCAN", "starting_structure": "a guess, made by putting other elements into another crystal's structure, and relaxing or resizing it with learned potentials"}, "values": {"neel_temperature_K": null, "mean_field_temperature_K": null, "curie_weiss_temperature_K": -13, "model_keeps_the_order": false, "magnon_bandwidth_meV": null, "mean_spins_with_what_they_induce_μB": {"Ir": 2.0}, "chief_couplings": [{"pair": "Ir–Ir", "distance_Å": 5.26, "neighbours": 2, "spins": "parallel", "J_meV": 1.41}, {"pair": "Ir–Ir", "distance_Å": 5.35, "neighbours": 4, "spins": "half opposed", "J_meV": -1.57}, {"pair": "Ir–Ir", "distance_Å": 5.49, "neighbours": 4, "spins": "half opposed", "J_meV": 3.73}, {"pair": "Ir–Ir", "distance_Å": 5.65, "neighbours": 2, "spins": "opposed", "J_meV": -6.5}, {"pair": "Ir–Ir", "distance_Å": 7.6, "neighbours": 2, "spins": "parallel", "J_meV": -0.49}, {"pair": "Ir–Ir", "distance_Å": 7.72, "neighbours": 2, "spins": "opposed", "J_meV": -0.22}, {"pair": "Ir–Ir", "distance_Å": 9.08, "neighbours": 2, "spins": "parallel", "J_meV": -0.14}]}, "ground_state": {"method": "r²SCAN", "program": "dft", "energy_above_hull_meV_per_atom": 6, "magnetic_order": "antiferromagnetic"}, "notes_on_the_results": {"notes": ["They are fitted to E = −Σ J e·e over pairs of unit vectors, so a positive J favours parallel spins. There are 7 couplings, out to 9.1 Å, which take in those of longer bonds. The fit has no separate term for 2 bonds within that reach, the shortest at 7.72 Å, so their couplings are either missing or taken in by others. The fit misses the energies by 0.15 meV per spin, where those energies span 27 meV per spin. One of the orders lies 1.1 meV per spin below the calculated order.", "All of one atom's couplings add up to: Ir +15.0 meV. In such a sum each counts as positive where it favours this order. In the model, parallel spins lie 9.1 meV per spin above this order, with the structure held.", "Cooled in UppASD, the model ends in another collinear order, 1.3 meV per spin below this order. That gain is 14.4% of the cooled state's energy. In that state the Ir–Ir pairs at 5.49 Å that are opposed in this order have a mean cosine of 0.00, and the Ir–Ir pairs at 5.49 Å that are parallel in this order have a mean cosine of 0.00.", "In a classical Monte Carlo (UppASD) the cooled state orders at 32 K, against 68 K in mean field. Since that state isn't the collinear order that was calculated, neither of its temperatures is given as a value. In one direction the order has next to no stiffness, so the Monte Carlo's figure depends much on the shape of the sample that was simulated, and isn't given as a value.", "The remaining notes are on the crystal's structure and ground state.", "The ground state's band edges weren't searched for again with spin–orbit coupling, so its gap with that may be too wide.", "Without a U, the gap in r²SCAN of a compound with moments on an open d shell can be several times too narrow.", "By the formula's charges, its Ir has four 5d electrons, and in an octahedron spin–orbit coupling usually leaves such an ion with no moment (J = 0). So the real crystal may well have no moments on Ir, and no order of them. In our tests K₂OsBr₆ and Ba₂YIrO₆ kept their moments even with the coupling, though both are really non-magnetic (Warzanowski et al., doi:10.1103/PhysRevB.108.125120, 2023; and Hammerath et al., arXiv:1707.06027, 2017)."]}, "run_times": {"this_property": ["r²SCAN single point, 18 runs (spin-polarised): from 15 s (20 atoms, 90 k-points) to 69 s (40 atoms, 50 k-points) on 16 vCPUs (Intel Xeon), summing to 12 min.", "UppASD, classical Heisenberg Monte Carlo temperature scan with the model's ground state (4 spins and 36 couplings per cell, supercells of some thousands of spins): 38 s on 16 vCPUs (AMD EPYC).", "Together these used 3.4 vCPU-hours."]}}